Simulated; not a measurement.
{"formula": "LiHgSI", "space_group": "Pmma", "property": "relaxed structure and formation energy", "method": {"name": "r²SCAN+rVV10", "program": "dft"}, "notes": ["A learned potential took the relaxation's first steps, and DFT finished it. No distortion of lower symmetry was looked for, except any that an order of spins or orbitals brings, so the crystal may be unstable against one.", "The values with spin–orbit coupling rest on a further run, with no atom moved. All the others leave it out.", "The hull is built from a list of measured and predicted phases of these elements, in the same method. Most of those were relaxed by a learned potential and then loosely by DFT, which in a few left the potential's cell as it was.", "A label such as Hg1 counts that element's sites, in the structure's order.", "Our list of phases has no other structure of this formula, so none was compared.", "The gap in r²SCAN+rVV10 is typically 20 to 30% too narrow, by our tests.", "With spin–orbit coupling a gap in r²SCAN+rVV10 is usually too narrow, so it needn't be nearer the real one than the gap without."], "values": {"formation_energy_eV_per_atom": -0.81, "energy_above_hull_meV_per_atom": 0, "cohesive_energy_eV_per_atom": 2.53, "band_gap_eV": 2.58, "gap_is_direct": true, "least_direct_gap_eV": 2.58, "density_g_per_cm3": 5.39, "volume_Å3_per_atom": 28.21, "magnetic_order": "none", "formation_energy_with_spin_orbit_eV_per_atom": -0.808, "band_gap_with_spin_orbit_eV": 2.38, "least_direct_gap_with_spin_orbit_eV": 2.38, "dimensions_of_bonding": 3, "is_polar": false, "nearest_neighbours_Å": {"Hg–S": 2.38, "Li–S": 2.47, "Li–I": 2.74}, "neighbours": {"Li": "2 S at 2.47 Å (132° apart) and 2 I at 2.74 and 2.93 Å [LiS₂I₂, with angles of 97, 100, 112 and 132°]", "Hg1": "2 S at 2.38 Å (180° apart) and 4 I at 3.45 Å", "Hg2": "2 S at 2.38 Å (169° apart) and 2 I at 3.25 Å [HgS₂I₂, with angles of 88, 94 and 169°; 2 more I at 3.80 Å]", "S": "2 Hg at 2.38 Å and 2 Li at 2.47 Å", "I1": "2 Li at 2.93 Å (77° apart) and 4 Hg at 3.45 Å", "I2": "2 Li at 2.74 Å (84° apart) and 2 Hg at 3.25 Å"}, "shortest_distances_of_other_pairs_Å": {"Li–Hg": 3.63, "Hg–Hg": 3.65, "Li–Li": 3.66}, "lowest_mixture_of_other_formulas": [{"formula": "HgS", "space_group": "P3_221", "share_of_atoms": 0.5, "formation_energy_eV_per_atom": -0.242, "structure_is_from": "the Materials Project"}, {"formula": "LiI", "space_group": "Fm-3m", "share_of_atoms": 0.5, "formation_energy_eV_per_atom": -1.365, "structure_is_from": "the Materials Project"}], "energy_above_that_mixture_meV_per_atom": -7}, "structure": {"cell": {"a": 10.277, "b": 4.51, "c": 9.737}, "sites": [["Li", "4i", 0.0721, 0, 0.2826], ["Hg", "2b", 0, 0.5, 0], ["Hg", "2f", 0.25, 0.5, 0.7333], ["S", "4j", 0.0194, 0.5, 0.7564], ["I", "2e", 0.25, 0, 0.0478], ["I", "2e", 0.25, 0, 0.4926]], "relaxed_in": "r²SCAN+rVV10", "before_relaxation": {"source": "a calculated one, made by putting other elements into a structure from the Materials Project or the Crystallography Open Database and relaxing it with the learned potential PET-OMat", "space_group": "Pmma", "cell": {"a": 10.43, "b": 4.633, "c": 9.891}, "sites": [["Li", "4i", 0.072, 0, 0.2804], ["Hg", "2b", 0, 0.5, 0], ["Hg", "2f", 0.25, 0.5, 0.7307], ["S", "4j", 0.0201, 0.5, 0.7575], ["I", "2e", 0.25, 0, 0.0572], ["I", "2e", 0.25, 0, 0.4909]]}}, "notes_on_the_results": {"notes": ["Through its 2 S and 2 I, Li shares edges with 1 Li and 2 Hg, and corners with 2 Li (Li–S–Li 132°) and 6 Hg. Through its 2 S and 4 I, Hg1 shares edges with 4 Li and 4 Hg, and corners with 4 Li and 6 Hg (Hg–S/I–Hg 100 to 164°). Through its 2 S and 2 I, Hg2 shares corners with 8 Li and 4 Hg (Hg–S/I–Hg 88 to 100°).", "The formation energy is relative to bcc Li, solid Hg, orthorhombic S₈ and solid I₂.", "The relaxed crystal is itself among the listed phases, one from our own calculations.", "No moments survive from a start with parallel spins.", "The band gap is direct, at Γ."], "on_the_method": {"known_error": "On compounds with a large volume per atom in our tests, it missed measured formation enthalpies by 0.06 eV per atom and volumes by 1.7% on average. Its competing phases and elements may have used any of our builds. Put on one zero, their energies agreed within 0.13 meV per atom in nine of ten, but about one magnetic run in fifty ended in another state."}}, "run_times": {"relaxation_and_ground_state": ["The learned potential PET-MAD, first guess at the structure, which DFT may not use (16 atoms): 12 s on 4 vCPUs (Intel Xeon).", "r²SCAN+rVV10 single point, 2 runs (16 atoms): 20 s (12 k-points) and 37 s (24 k-points, spin-polarised) on 4 vCPUs (Intel Xeon).", "r²SCAN+rVV10 relaxation, 2 runs (16 atoms): 7 s (84 k-points, 2 steps) and 17 s (24 k-points, 8 steps) on 16 vCPUs.", "r²SCAN+rVV10 single point with band energies (16 atoms, 24 k-points, bands at 62 k-points): 21 s on 16 vCPUs (Intel Xeon).", "r²SCAN+rVV10 single point with band energies (16 atoms, 24 k-points, bands at 4 k-points): 21 s on 4 vCPUs (Intel Xeon).", "r²SCAN+rVV10+SOC single point with band energies, 2 runs (16 atoms, 12 k-points): 10 s (bands at 13 k-points) and 23 s (with a search for the band edges over many further k-points) on 16 vCPUs.", "Together these used 27 vCPU-minutes."]}}